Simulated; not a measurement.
{"title": "H• breaking the Si–O back bond of (*O)₂(*S)SiF, from the O side, on α-cristobalite SiO₂(101) with 4.9 single silanols per nm²", "sort": "a radical's attack on a back bond", "process": "chemical etching, by neutral molecules or atoms in a vacuum, with no ions, light or solvent", "equation": "(*O)₂(*S)SiF + H(g) → (*O)(*S)SiF• + *OH", "notation": "A star marks an atom that is bound to the rest of the solid, a dot a dangling bond, and (g) one molecule or atom in the gas.", "surface": "α-cristobalite SiO₂(101) with 4.9 single silanols per nm². S took the place of one of the O atoms that bind the reacting atom to the solid. On the reacting Si atom, F took the place of OH.", "molecules": ["H, hydrogen atom"], "series": [{"series": "A radical breaks one of a surface atom's bonds (the etchant: H; the surface: α-cristobalite SiO₂(101) with 4.9 single silanols per nm²; the site: 1; the bond: to *O (a back bond); the atom's end groups: F; the atom's bonds to the solid: 3; the atom's replaced neighbours: 1 S)", "what_changes": "the atom that the radical attacks", "here": "its neighbour"}, {"series": "A radical breaks one of a surface atom's bonds (the etchant: H; the surface: α-cristobalite SiO₂(101) with 4.9 single silanols per nm²; the site: 1; the atom's end groups: F; the atom's bonds to the solid: 3; the atom that the radical attacks: its neighbour; the kind of bond: one to the solid)", "what_changes": "the atom's replaced neighbours, and where an atom has unlike bonds the one that breaks", "here": "1 S, bond to *O (a back bond)"}], "method": {"slab": "The slab was cut from the bulk crystal, with two sheets of tetrahedra. Its lowest layers are held at the bulk's places, and their cut bonds are capped with H. Its top was annealed with the learned potential PET-MAD-S 1.6, and r²SCAN+rVV10 then chose among several forms. For this record DFT relaxed all but the 40 held atoms of the slab's 111 (Si₃₂H₁₅SO₆₂F), in a periodic cell of 12.86 by 12.86 Å at 99° (1.63 nm²) that is 22.5 Å high.", "dft": "Plane-wave PAW DFT, with a cutoff of 570 eV (around which the plane waves fade out), the Γ point alone, Gaussian smearing of 0.01 eV and a dipole correction. Each gas is one molecule in a box, at the same cutoff. Structures were converged on r²SCAN+rVV10's own forces, to 0.03 eV/Å unless a doubt says otherwise, by our optimiser, in which a learned potential only chooses the next point. Each energy is then a single point with a search for lower electronic states, magnetic ones included. The values in HSE06-D3(BJ), rev-vdW-DF2, RPBE and ωB97M-V are such single points on r²SCAN+rVV10's structures, and not those methods' own minima or saddles. RPBE has no dispersion term, so can put a state that dispersion binds, as it does a large adsorbed molecule, far too high.", "search": "Paths were searched with the potential PET-MAD (PET-MAD-S 1.6, learned from r²SCAN without spin), with D3(BJ) added. From 2 choices of reacting atoms it relaxed 163 poses with the bonds half made, tried to climb from 14 of them to saddles, and drove the bonds from 16 other starts, and found 4 paths, repeats included. 2 of the lowest paths were then tried in DFT. The record gives one that runs downhill from the gas if there is one, and otherwise the lowest, preferring those without side reactions. Each saddle has a negative curvature in DFT, and was followed down on both sides. A lower path, or another reaction altogether, may exist. Any barrier between the gas and the path's start wasn't searched for in DFT. Beside those counts, a second search from 30 new starts, with another learned potential, offered DFT one further path. The path that is given came from it. Paths that begin after some other reaction were refused. The lowest product was also sought by a second search, from new starts. Products with no other broken bond were also sought from every side of the bond. In a further try DFT led the etchant to the bond along 5 open lines, which PET-MAD had helped to choose. On a line, one of the etchant's atoms was held near points 0.2 Å apart while the rest relaxed roughly, and was then let go. Saddles were sought freely from the humps of any line that ended as asked. Of 5 starts, none gave the step's new bonds with no other change, and none took the etchant to another atom or bond.", "clusters": "A value “on a cluster” is the slab's in ωB97M-V, plus the named method's less ωB97M-V's on H6FO2SSi2, which is cut from each structure around the reacting atoms, with H on its 5 cut bonds. A gas is its own cluster. Those runs are the DFT code's, all-electron and scalar-relativistic, with the functionals in x2c-TZVPPall with added diffuse functions, and with no counterpoise correction. CCSD(T) is on restricted Hartree–Fock orbitals, with a frozen core and frozen natural orbitals, in x2c-TZVPPall, and MP2 adds the step to x2c-QZVPPall with diffuse functions, without extrapolating. Whatever the cluster leaves out, such as most of a molecule's binding by dispersion, stays the hybrid's. As a test of the cut, the change from r²SCAN+rVV10 to ωB97M-V in the barrier differs by 0.02 eV between cluster and slab, or 1% of that value. The lowest product has a cluster of its own, around its reacting atoms and any other changed bonds, which is cut from the surface before the step too. No test of that cut is given.", "zero_point_terms": "They are harmonic, from the vibrations of 7 atoms at and around the reacting bonds, with all the others held.", "warnings": "The optimiser's points go through the program's interface for dynamics, which can warn of a trajectory's energy whenever the search jumps to an unrelated structure. A real change of electronic state at a given structure shows against its single point, and is then listed as a doubt."}, "known_errors": ["For five abstractions of H from silanes and germane by H or Br atoms in the gas, whose measured activation energies are 0.03 to 0.22 eV, r²SCAN+rVV10 and HSE06-D3(BJ) gave no barrier, and CCSD(T) on r²SCAN+rVV10's paths was 67% too low, so all missed our mark. The highest step of one atom's removal didn't predict the measured activation energies of eight whole etches of Si and SiO₂, and missed our mark. Three of those, all by halogens or their atoms, had a stage for which no path to a stable product was found, and the other five were off by 0.8 eV on average (about 80%).", "In a random 44 steps with a whole barrier, a harder search from another seed moved that by a mean 0.04 eV (3%), and lowered no highest saddle by over 0.05 eV, but in two it found only a barrier 0.3 or 0.5 eV (5 or 48%) higher. Of eight with a partial or stray path, it lowered one by 1.05 eV (75% of those barriers' mean). Of 11 with no barrier, it gave a saddle in one. ", "Energies are electronic ones, extrapolated to no smearing, with no zero-point, thermal or entropy terms and no spin–orbit coupling. They hold for this slab and coverage, and the slab's size wasn't varied for this case.", "A radical's barrier depends on the side from which it comes, and even a harder search can miss the best side. "], "doubts": ["Semilocal DFT spreads an unpaired electron too widely, which usually lowers a radical's barriers, and can remove them.", "Some of these results are doubtful; see the notes after them."], "reacting_bonds": {"mechanism_searched": "The radical binds to O, and the bond parts. An attack on the bond's other atom is another step.", "site_and_mechanism": "directly", "bonds_to_form": ["O57–H112"], "bonds_to_break": ["Si81–O57"]}, "outcome": "One saddle was found on the path.", "values": [{"quantity": "barrier", "definition": "The energy of the saddle less that of the adsorbed complex. The path itself starts 0.23 eV above the latter, and no barrier between those two was calculated. That minimum lies above the reactants apart in ωB97M-V, so there the rise from the gas is larger.", "eV": {"r²SCAN+rVV10": 1.46, "CCSD(T) on a cluster": 1.89, "HSE06-D3(BJ)": 1.63, "rev-vdW-DF2": 1.2, "RPBE": 1.42, "ωB97M-V": 1.74}, "agreement": "The slab's 4 methods with dispersion span 0.54 eV, or 37% of r²SCAN+rVV10's value.", "zero_point_term_to_add_eV": {"r²SCAN+rVV10": 0.03}}, {"quantity": "saddle's energy from the gas", "definition": "The energy of the saddle less that of the reactants apart. It's negative where the saddle lies below the gas's level.", "eV": {"r²SCAN+rVV10": 1.37, "CCSD(T) on a cluster": 1.88, "HSE06-D3(BJ)": 1.6, "rev-vdW-DF2": 1.12, "RPBE": 1.5, "ωB97M-V": 1.77}, "agreement": "The slab's 4 methods with dispersion agree on the sign, and span 0.65 eV, or 47% of r²SCAN+rVV10's value. RPBE, without dispersion, has the same sign as r²SCAN+rVV10.", "zero_point_term_to_add_eV": {"r²SCAN+rVV10": 0.05}}, {"quantity": "reverse barrier", "definition": "The energy of the saddle less that of the path's end.", "eV": {"r²SCAN+rVV10": 0.65, "CCSD(T) on a cluster": 0.92, "HSE06-D3(BJ)": 0.78, "rev-vdW-DF2": 0.6, "RPBE": 0.67, "ωB97M-V": 0.89}, "agreement": "The slab's 4 methods with dispersion span 0.29 eV, or 45% of r²SCAN+rVV10's value.", "zero_point_term_to_add_eV": {"r²SCAN+rVV10": -0.19}}, {"quantity": "largest rise", "definition": "Each method's own largest rise from one state to a later one, between the reactants and the products, among the states that it calculated. In r²SCAN+rVV10 it's from the adsorbed complex to the saddle.", "eV": {"r²SCAN+rVV10": 1.46, "CCSD(T) on a cluster": 1.89, "HSE06-D3(BJ)": 1.63, "rev-vdW-DF2": 1.2, "RPBE": 1.5, "ωB97M-V": 1.77}, "agreement": "The slab's 4 methods with dispersion span 0.57 eV, or 39% of r²SCAN+rVV10's value.", "zero_point_term_to_add_eV": {"r²SCAN+rVV10": 0.03}}, {"quantity": "adsorption energy", "definition": "The energy of the adsorbed complex less that of the reactants apart. It's negative where the gas binds, before it reacts. Only places near the reacting sites were searched.", "eV": {"r²SCAN+rVV10": -0.09, "CCSD(T) on a cluster": -0.01, "HSE06-D3(BJ)": -0.04, "rev-vdW-DF2": -0.08, "RPBE": 0.08, "ωB97M-V": 0.03}, "agreement": "The slab's 4 methods with dispersion lie on both sides of zero, and span 0.12 eV. RPBE, without dispersion, has the opposite sign to r²SCAN+rVV10.", "zero_point_term_to_add_eV": {"r²SCAN+rVV10": 0.03}}, {"quantity": "reaction energy", "definition": "The energy of the path's end less that of the reactants apart. It's negative where the step releases energy. The product is the minimum in which this path ends, and may not be the lowest.", "eV": {"r²SCAN+rVV10": 0.72, "CCSD(T) on a cluster": 0.96, "HSE06-D3(BJ)": 0.82, "rev-vdW-DF2": 0.52, "RPBE": 0.83, "ωB97M-V": 0.88}, "agreement": "The slab's 4 methods with dispersion agree on the sign, and span 0.36 eV, or 50% of r²SCAN+rVV10's value. RPBE, without dispersion, has the same sign as r²SCAN+rVV10.", "zero_point_term_to_add_eV": {"r²SCAN+rVV10": 0.24}}, {"quantity": "reaction energy to the lowest product found", "definition": "The same equation's energy, to the lowest product of a separate search over sites and conformers, which a learned potential proposed and DFT relaxed. No path to that product was calculated. This case's series take this value. Its route or site: directly. In it O57 is bonded to H112 and Si53; Si81 is bonded to F111, O78 and S85; H112 is bonded to O57.", "eV": {"r²SCAN+rVV10": 0.56, "CCSD(T) on a cluster": 0.77, "HSE06-D3(BJ)": 0.59, "rev-vdW-DF2": 0.34, "RPBE": 0.44, "ωB97M-V": 0.72}, "agreement": "The slab's 4 methods with dispersion agree on the sign, and span 0.38 eV, or 68% of r²SCAN+rVV10's value. RPBE, without dispersion, has the same sign as r²SCAN+rVV10."}], "rate_constants": {"about": "log₁₀ of rates in s⁻¹ over one saddle at one site, by harmonic transition-state theory. Each takes its method's energies, and r²SCAN+rVV10's quantum vibrations of the atoms that the zero-point terms cover, with those under 50 cm⁻¹ raised to that. The spread is that of the methods with dispersion. It isn't the whole error, since tunnelling, other paths, anharmonic motion and the other atoms' entropy are left out. None is given where a barrier is too low for the theory, or from a molecule that the method binds by under 3kT. They haven't been checked against measurements, and aren't rates of growth or etching.", "tables": [{"of": "From the gas over the saddle. It's for a free site and an ideal gas at 1 Torr, and holds while adsorbed molecules mostly desorb again. None is given where they would mostly fill the site.", "rates": [{"celsius": 25, "log10_per_second": {"r²SCAN+rVV10": -18.5, "CCSD(T) on a cluster": -27.1, "HSE06-D3(BJ)": -22.4, "rev-vdW-DF2": -14.3, "RPBE": -20.7, "ωB97M-V": -25.4}, "spread_in_decades": 12.8}, {"celsius": 250, "log10_per_second": {"r²SCAN+rVV10": -8.3, "CCSD(T) on a cluster": -13.2, "HSE06-D3(BJ)": -10.5, "rev-vdW-DF2": -5.9, "RPBE": -9.6, "ωB97M-V": -12.2}, "spread_in_decades": 7.3}, {"celsius": 600, "log10_per_second": {"r²SCAN+rVV10": -2.9, "CCSD(T) on a cluster": -5.9, "HSE06-D3(BJ)": -4.2, "rev-vdW-DF2": -1.5, "RPBE": -3.6, "ωB97M-V": -5.3}, "spread_in_decades": 4.4}]}, {"of": "Backwards from the path's end over the saddle.", "rates": [{"celsius": 25, "log10_per_second": {"r²SCAN+rVV10": 4.7, "CCSD(T) on a cluster": 0.1, "HSE06-D3(BJ)": 2.6, "rev-vdW-DF2": 5.6, "RPBE": 4.4, "ωB97M-V": 0.7}, "spread_in_decades": 5.5}, {"celsius": 250, "log10_per_second": {"r²SCAN+rVV10": 8.2, "CCSD(T) on a cluster": 5.6, "HSE06-D3(BJ)": 7.0, "rev-vdW-DF2": 8.7, "RPBE": 8.0, "ωB97M-V": 5.9}, "spread_in_decades": 3.1}, {"celsius": 600, "log10_per_second": {"r²SCAN+rVV10": 10.1, "CCSD(T) on a cluster": 8.5, "HSE06-D3(BJ)": 9.4, "rev-vdW-DF2": 10.4, "RPBE": 10.0, "ωB97M-V": 8.7}, "spread_in_decades": 1.9}]}]}, "states": {"about": "All of these are r²SCAN+rVV10's, unless a key names another method. An atom's number is its place in the cell, and a bonded neighbour is any atom within about 1.3 times the sum of the covalent radii, which at a saddle can be a mere contact. Energies count from the surface before the step, with any arriving gas far away. An imaginary wavenumber is from DFT's curvature along a direction that the optimiser's model gave, so its size is a lower limit. Stiff vibrations are the harmonic ones above 1300 cm⁻¹, of the atoms around the reacting bonds alone. Atoms' moments are Hirshfeld's. A slab's gap and edges are those of the whole thin slab at its k-points, surface states and underside included, so they aren't the material's own. The dipole is the whole cell's, and is positive where its positive end is on top.", "in_order": [{"state": "the surface before the step", "is": "a minimum", "lengths_Å": {"Si81–O57": 1.61}, "bonded_neighbours_Å": {"O57": "Si81 1.61, Si53 1.62", "Si81": "F111 1.59, O78 1.61, O57 1.61, S85 2.09"}, "bader_charges_e": {"O57": -1.68, "Si81": 3.25}, "gap_eV": {"r²SCAN+rVV10": 5.66, "HSE06-D3(BJ)": 6.43}, "band_edges_from_the_vacuum_eV": {"r²SCAN+rVV10": {"highest_filled": -7.24, "lowest_empty": -1.57}, "HSE06-D3(BJ)": {"highest_filled": -7.82, "lowest_empty": -1.4}}, "dipole_e_Å": -0.12, "angles_deg": {"Si81–O57–Si53": 140}}, {"state": "the arriving gas", "is": "an atom of H", "bonded_neighbours_Å": {"H112": "none"}, "bader_charges_e": {"H112": 0.0}, "moments_muB": {"molecule": 1.0, "H112": 1.0}}, {"state": "the adsorbed complex", "is": "a minimum off the path, the lowest that was found with the gas whole, which may lie at another site", "energy_eV": -0.09, "lengths_Å": {"H112–S85": 3.02, "H112–Si81": 3.21}, "bonded_neighbours_Å": {"Si81": "F111 1.59, O78 1.61, O57 1.61, S85 2.09", "S85": "Si81 2.09, Si61 2.13", "H112": "none"}, "bader_charges_e": {"Si81": 3.25, "S85": -1.43, "H112": 0.0}, "moments_muB": {"cell": 1.0, "H112": 0.86}, "gap_eV": {"r²SCAN+rVV10": 4.03, "HSE06-D3(BJ)": 5.63}, "dipole_e_Å": -0.11}, {"state": "the path's start", "is": "a minimum", "energy_eV": 0.13, "lengths_Å": {"O57–H112": 2.29, "Si81–O57": 1.61}}, {"state": "the saddle", "is": "a saddle", "energy_eV": 1.37, "lengths_Å": {"O57–H112": 1.2, "Si81–O57": 1.77}, "angles_deg": {"Si81–O57–H112": 129}, "imaginary_wavenumber_per_cm": 1263, "bonded_neighbours_Å": {"O57": "H112 1.20, Si53 1.69, Si81 1.77", "Si81": "F111 1.60, O78 1.63, O57 1.77, S85 2.14", "H112": "O57 1.20"}, "bader_charges_e": {"O57": -1.56, "Si81": 2.9, "H112": 0.27}, "moments_muB": {"cell": 1.0, "H112": 0.27, "Si81": 0.23, "O57": 0.12, "S85": 0.12}, "gap_eV": {"r²SCAN+rVV10": 1.63, "HSE06-D3(BJ)": 1.97}, "dipole_e_Å": -0.17}, {"state": "the path's end", "is": "a minimum", "energy_eV": 0.72, "lengths_Å": {"O57–H112": 0.97, "Si81–O57": 2.25}, "stiff_vibrations_per_cm": [3580], "bonded_neighbours_Å": {"O57": "H112 0.97, Si53 1.66, Si81 2.25", "Si81": "F111 1.61, O78 1.64, O57 2.25, S85 2.15", "H112": "O57 0.97"}, "bader_charges_e": {"O57": -1.47, "Si81": 2.41, "H112": 0.63}, "moments_muB": {"cell": 1.0, "Si81": 0.53, "S85": 0.19}, "gap_eV": {"r²SCAN+rVV10": 2.23, "HSE06-D3(BJ)": 2.73}, "dipole_e_Å": -0.17}]}, "structures": {"about": "Positions in Å of the reacting groups and the atoms that hold them, with the vacuum along +z. The minima and saddles are r²SCAN+rVV10's. The slab is periodic in its plane, so two bonded atoms may be printed a cell apart.", "the path's start": "Si53 6.30 9.97 11.31; O57 5.36 11.24 11.65; O78 3.62 13.06 12.41; Si81 4.93 12.22 12.85; S85 6.43 13.49 13.55; F111 4.48 11.35 14.10; H112 3.55 10.29 10.63", "the saddle": "Si53 6.28 9.83 11.28; O57 5.01 10.91 11.57; O78 3.67 12.98 12.38; Si81 5.01 12.18 12.80; S85 6.39 13.63 13.56; F111 4.55 11.36 14.10; H112 4.08 10.40 11.01", "the path's end": "Si53 6.19 9.67 11.24; O57 4.79 10.52 11.50; O78 3.62 12.99 12.40; Si81 5.10 12.36 12.76; S85 6.35 13.89 13.59; F111 4.73 11.43 14.02; H112 3.99 9.99 11.66"}, "notes_on_the_results": {"doubts": ["Another proposed path, which might be lower, came to nothing in DFT. The path has a hump, at which no saddle was found."]}, "run_times": ["relaxations with the learned potential PET-MAD and D3(BJ) (111 atoms): 95 s on 8 vCPUs (AMD EPYC).", "r²SCAN+rVV10 relaxation, with the learned potential PET-MAD choosing the steps, 10 runs (111 to 112 atoms): 31 to 1,545 s each on 16 vCPUs (AMD EPYC, Intel Xeon).", "r²SCAN+rVV10 single point, with a search for lower electronic states, 13 runs (111 to 112 atoms): 42 to 324 s each on 16 vCPUs (AMD EPYC, AMD EPYC 9755, Intel Xeon, Intel Xeon Platinum 8175M).", "search for the step's paths with the learned potential PET-MAD and D3(BJ) (112 atoms): 3,232 s on 16 vCPUs (Intel Xeon).", "starts for a second search with the learned potential PET-MAD and D3(BJ) (112 atoms): 244 s on 8 vCPUs (AMD EPYC).", "searches for saddles and their ends with a learned potential, and not DFT (112 atoms): 86 s on one shared H100.", "single points on a second search's paths with the learned potential PET-MAD and D3(BJ) (112 atoms): 57 s on 4 vCPUs (Intel Xeon).", "r²SCAN+rVV10 relaxation of a molecule in the DFT code, with the learned potential PET-MAD choosing the steps (1 atoms): 28 s on 8 vCPUs (AMD EPYC).", "r²SCAN+rVV10 single point of a molecule in the DFT code, with a search for lower electronic states (1 atoms): 33 s on 8 vCPUs (AMD EPYC).", "r²SCAN+rVV10 search for saddles and their ends in the DFT code, with the learned potential PET-MAD choosing the steps (112 atoms): 17,666 s on 16 vCPUs (Intel Xeon).", "search for the lowest product with the learned potential PET-MAD and D3(BJ) (112 atoms): 476 s on 16 vCPUs (AMD EPYC).", "first guesses at the step's saddles with the learned potential PET-MAD and D3(BJ) (112 atoms): 287 s on 16 vCPUs (AMD EPYC).", "relaxations with a learned potential, and not DFT (112 atoms): 51 s on one shared H100.", "checks of the proposed structures with the learned potential PET-MAD and D3(BJ) (112 atoms): 18 s on 8 vCPUs (Intel Xeon).", "rev-vdW-DF2 single point, with a search for lower electronic states, 2 runs (111 to 112 atoms): 29 to 105 s each on 16 vCPUs (AMD EPYC, Intel Xeon).", "RPBE single point, with a search for lower electronic states, 2 runs (111 to 112 atoms): 26 to 59 s each on 16 vCPUs (AMD EPYC, Intel Xeon).", "HSE06-D3(BJ) single point, with a search for lower electronic states (112 atoms): 169 s on 16 vCPUs (AMD EPYC).", "ωB97M-V single point, with a search for lower electronic states (112 atoms): 840 s on 16 vCPUs (Intel Xeon 6975P-C).", "rev-vdW-DF2 single point of a molecule in the DFT code, with a search for lower electronic states (1 atoms): 14 s on 8 vCPUs (AMD EPYC).", "RPBE single point of a molecule in the DFT code, with a search for lower electronic states (1 atoms): 9 s on 8 vCPUs (AMD EPYC).", "HSE06-D3(BJ) single point of a molecule in the DFT code, with a search for lower electronic states (1 atoms): 10 s on 8 vCPUs (AMD EPYC).", "ωB97M-V single point of a molecule in the DFT code, with a search for lower electronic states (1 atoms): 30 s on 8 vCPUs (AMD EPYC).", "HSE06-D3(BJ) single point, with a search for lower electronic states (111 atoms): 14 s on one H200.", "ωB97M-V single point, with a search for lower electronic states (111 atoms): 31 s on one H100.", "rev-vdW-DF2 single points on 3 structures in the DFT code, with a search for lower electronic states (112 atoms): 214 s on 16 vCPUs (AMD EPYC).", "RPBE single points on 3 structures in the DFT code, with a search for lower electronic states (112 atoms): 333 s on 16 vCPUs (Intel Xeon).", "HSE06-D3(BJ) single points on 3 structures in the DFT code, with a search for lower electronic states (112 atoms): 1,063 s on 16 vCPUs (AMD EPYC 9755).", "ωB97M-V single points on 3 structures in the DFT code, with a search for lower electronic states (112 atoms): 1,256 s on 16 vCPUs (AMD EPYC).", "r²SCAN+rVV10 force constants by finite differences in the DFT code, 4 runs (111 to 112 atoms): 261 to 1,105 s each on 16 vCPUs (AMD EPYC, AMD EPYC 9R45, Intel Xeon).", "r²SCAN+rVV10 force constants by finite differences in the DFT code (1 atoms): 32 s on 8 vCPUs (AMD EPYC).", "search for open lines to the bond with the learned potential PET-MAD and D3(BJ) (112 atoms): 585 s on 16 vCPUs (AMD EPYC).", "r²SCAN+rVV10 search for a direct attack in the DFT code, with the learned potential PET-MAD choosing the steps, 5 runs (112 atoms): 589 to 1,191 s each on 16 vCPUs (AMD EPYC, Intel Xeon).", "search for an intact product with the learned potential PET-MAD and D3(BJ) (112 atoms): 524 s on 16 vCPUs (AMD EPYC).", "single points of a molecule or a capped cluster in HSE06-D3(BJ), ωB97M-V, r²SCAN+rVV10, in a triple-zeta basis, in the DFT code, 6 runs (1 to 12 atoms): 4 to 33 s each on 8 vCPUs (AMD EPYC, AMD EPYC 9755, Intel Xeon).", "CCSD(T) of a molecule or a capped cluster in a triple-zeta basis, with MP2 in a quadruple-zeta one, in the DFT code, 5 runs (11 to 12 atoms): 27 to 128 s each on 16 vCPUs (AMD EPYC, AMD EPYC 9755, Intel Xeon).", "CCSD(T) of a molecule or a capped cluster in a triple-zeta basis, with MP2 in a quadruple-zeta one, in the DFT code (1 atoms): 3 s on 8 vCPUs (AMD EPYC)."]}